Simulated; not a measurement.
{"formula": "Ba2Mg12Ge7", "space_group": "P-3", "property": "band gap", "method": {"name": "HSE06, without phonons or spin–orbit coupling, but for the values that name the coupling", "program": "dft"}, "structure": {"cell": {"a": 11.098, "c": 4.438}, "sites": [["Ba", "2d", "1/3", "2/3", 0.2423], ["Mg", "6g", 0.0503, 0.4285, 0.7479], ["Mg", "6g", 0.1099, 0.2535, 0.2403], ["Ge", "1a", 0, 0, 0], ["Ge", "6g", 0.1133, 0.7038, 0.7445]], "relaxed_in": "r²SCAN", "starting_structure": "a calculated one from the Alexandria database"}, "values": {"band_gap_eV": 0.4, "gap_type": "indirect", "valence_top_at": "Γ", "conduction_bottom_at": "L", "least_direct_gap_eV": 0.66, "least_direct_gap_at": "M", "band_gap_with_spin_orbit_eV": 0.37}, "ground_state": {"method": "r²SCAN", "program": "dft", "energy_above_hull_meV_per_atom": 15, "band_gap_eV": 0.34, "magnetic_order": "none"}, "notes_on_the_results": {"notes": ["The gap with spin–orbit coupling is HSE06's, less the 0.03 eV that the coupling takes from the gap in r²SCAN on this structure."], "on_the_method": {"known_error": "In our tests on 27 semiconductors to which it gave under 1 eV, HSE06 missed the measured gap by 0.2 eV on average."}}, "run_times": {"this_property": ["HSE06 single point with band energies (21 atoms, 36 k-points, bands at 3 k-points): 68 s on 16 vCPUs (AMD EPYC).", "r²SCAN+SOC single point with band energies (21 atoms, 36 k-points, with a search for the band edges over many further k-points): 31 s on 16 vCPUs (AMD EPYC).", "Together these used 26 vCPU-minutes.", "Of these, the runs added for a study of the band edges with spin–orbit coupling (methods run: r²SCAN+SOC) used 8.3 vCPU-minutes.", "A calculation may also rest on runs that weren't added for it."]}}